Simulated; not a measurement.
{"formula": "NiRh12Ir3", "space_group": "P4/mmm", "property": "relaxed structure and formation energy", "method": {"name": "r²SCAN", "program": "dft", "known_error": "On magnetic metals in our tests, it missed measured formation enthalpies by 0.08 eV per atom and volumes by 2% on average. Its competing phases and elements may have used any of our builds. Put on one zero, their energies agreed within 0.13 meV per atom in nine of ten, but about one magnetic run in fifty ended in another state."}, "notes": ["A learned potential took the relaxation's first steps, and DFT finished it. No distortion of lower symmetry was looked for, except any that an order of spins or orbitals brings, so the crystal may be unstable against one.", "The values with spin–orbit coupling rest on a further run, with no atom moved and the spins started along c. All the others leave it out.", "The hull is built from a list of measured and predicted phases of these elements, in the same method. Most of those were relaxed by a learned potential and then loosely by DFT, which in a few left the potential's cell as it was.", "In our tests the cohesive energies of 22 transition metals missed by 0.4 eV per atom on average, and a compound carries its elements' errors in proportion.", "The states at the Fermi level are averaged over about 0.1 eV.", "A label such as Rh1 counts that element's sites, in the structure's order.", "The formation energy is relative to ferromagnetic fcc Ni, fcc Rh and fcc Ir.", "Our list of phases has no other structure of this formula, so none was compared.", "r²SCAN can give a metal moments that are too large, or that the real one lacks, and can choose the wrong order."], "caution": "Some of these results are doubtful; see the notes after them.", "values": {"formation_energy_eV_per_atom": 0.001, "energy_above_hull_meV_per_atom": 18, "cohesive_energy_eV_per_atom": 5.71, "band_gap_eV": 0.0, "states_at_fermi_level_per_eV_per_atom": 1.11, "unenhanced_sommerfeld_coefficient_mJ_per_K2_per_mol_of_atoms": 2.62, "density_g_per_cm3": 14.22, "volume_Å3_per_atom": 13.65, "magnetic_order": "ferromagnetic", "kind_of_order_is_decided_in_this_method": false, "net_moment_μB_per_formula_unit": 1.98, "formation_energy_with_spin_orbit_eV_per_atom": -0.006, "band_gap_with_spin_orbit_eV": 0.0, "states_at_fermi_level_with_spin_orbit_per_eV_per_atom": 1.13, "dimensions_of_bonding": 3, "is_polar": false, "nearest_neighbours_Å": {"Ni–Rh": 2.65, "Rh–Rh": 2.65, "Rh–Ir": 2.67}, "neighbours": {"Ni": "12 Rh (8 at 2.65 and 4 at 2.69 Å) [cuboctahedron]", "Rh1": "8 Rh at 2.65 Å and 4 Ni at 2.69 Å [cuboctahedron]", "Rh2, Rh3 and Rh5": "4 Ir at 2.69 to 2.70 Å and 8 Rh at 2.68 to 2.69 Å [cuboctahedron]", "Rh4": "2 Ni at 2.65 Å, 8 Rh (2 at 2.65 and 6 at 2.69 Å) and 2 Ir at 2.67 Å [cuboctahedron]", "Ir1 and Ir2": "12 Rh at 2.67 to 2.70 Å [cuboctahedron]"}, "shortest_distances_of_other_pairs_Å": {"Ni–Ir": 3.74, "Ni–Ni": 3.8, "Ir–Ir": 3.8}, "lowest_mixture_of_other_formulas": [{"formula": "Rh4Ir", "space_group": "I4/m", "share_of_atoms": 0.898, "formation_energy_eV_per_atom": -0.018, "structure_is_from": "Alexandria"}, {"formula": "Ni4Rh", "space_group": "I4/m", "share_of_atoms": 0.078, "formation_energy_eV_per_atom": -0.002, "structure_is_from": "Alexandria"}, {"formula": "Rh2Ir", "space_group": "Immm", "share_of_atoms": 0.023, "formation_energy_eV_per_atom": -0.025, "structure_is_from": "Alexandria"}], "energy_above_that_mixture_meV_per_atom": 18}, "structure": {"cell": {"a": 3.797, "c": 15.148}, "sites": [["Ni", "1a", 0, 0, 0], ["Rh", "1c", 0.5, 0.5, 0], ["Rh", "1d", 0.5, 0.5, 0.5], ["Rh", "2h", 0.5, 0.5, 0.2487], ["Rh", "4i", 0, 0.5, 0.1225], ["Rh", "4i", 0, 0.5, 0.3738], ["Ir", "1b", 0, 0, 0.5], ["Ir", "2g", 0, 0, 0.2468]], "relaxed_in": "r²SCAN", "before_relaxation": {"source": "a calculated one from the Alexandria database", "space_group": "P4/mmm", "cell": {"a": 3.842, "c": 15.317}, "sites": [["Ni", "1a", 0, 0, 0], ["Rh", "1c", 0.5, 0.5, 0], ["Rh", "1d", 0.5, 0.5, 0.5], ["Rh", "2h", 0.5, 0.5, 0.2488], ["Rh", "4i", 0, 0.5, 0.1229], ["Rh", "4i", 0, 0.5, 0.3738], ["Ir", "1b", 0, 0, 0.5], ["Ir", "2g", 0, 0, 0.2469]]}}, "notes_on_the_results": {"notes": ["The magnetic order is undecided, since the lowest states are too close to rank with confidence."]}, "run_times": {"relaxation_and_ground_state": ["The learned potential PET-OMat, first guess at the structure, which DFT may not use (16 atoms): 11 s on 4 vCPUs (AMD EPYC).", "r²SCAN single point, 4 runs (16 atoms): from 25 s (36 k-points, spin-polarised) to 70 s (200 k-points, spin-polarised, light settings) on 4 vCPUs (Intel Xeon), summing to 3.0 min.", "r²SCAN single point, 15 runs (spin-polarised): from 10 s (16 atoms, 243 k-points, light settings) to 4.3 min (64 atoms, 72 k-points, light settings) on 16 vCPUs (Intel Xeon), summing to 18 min.", "r²SCAN relaxation, 4 runs (spin-polarised, 4 steps): from 29 s (16 atoms, 196 k-points) to 3.5 min (32 atoms, 648 k-points) on 16 vCPUs (Intel Xeon), summing to 8.6 min.", "r²SCAN single point with band energies (16 atoms, 1,296 k-points, bands at 111 k-points, spin-polarised): 90 s on 16 vCPUs (Intel Xeon).", "r²SCAN single point with density of states (16 atoms, 98 k-points, 784-point k-mesh for the density of states, spin-polarised): 36 s on 16 vCPUs (Intel Xeon).", "r²SCAN+SOC single point with density of states (16 atoms, 98 k-points, 784-point k-mesh for the density of states): 1.8 min on 16 vCPUs (Intel Xeon).", "Together these used 8.3 vCPU-hours."]}}